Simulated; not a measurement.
{"film": "Mo", "face": "Mo(110)", "precursor": "MoH2(EtCp)2", "co_reactants": ["CH3CH(CH3)OH"], "abbreviations": {"EtCpH": "1-ethylcyclopentadiene, C7H10", "EtCp": "ethylcyclopentadienyl, C7H9"}, "about": "A calculated cycle of thermal atomic layer deposition (ALD), in growth on one face of the film itself, so it says nothing of nucleation on another material. Its values are calculated, and use a measurement only where they say so. The precursor and the process may never have been tried, and volatility wasn't calculated. * marks an adsorbed species, (g) a gas and (s) a solid. Formulas show which atoms are joined, and no multiple bonds.", "caveat": "In rev-vdW-DF2's tests of this slab with Cl, CO and an adatom, a finer k-mesh than the energies' moved an energy of adsorption by up to 0.03 eV (1.5%), a wider cell (where the site was the same) by 0.02 eV (0.8%), and more held layers by 0.02 eV (0.9%), where the percentages are of those energies' mean size. ", "series": ["Thermal ALD on Mo(110) with CH3CH(CH3)OH, in which the metal's precursor changes", "Thermal ALD on Mo(110) from MoH2(EtCp)2, in which the co-reactant changes", "Thermal ALD from MoH2(EtCp)2 and CH3CH(CH3)OH, in which the film or its face changes"], "conditions": "MoH2(EtCp)2 at 10 Pa for 2 s, then CH3CH(CH3)OH at 100 Pa for 10 s, each followed by 5 s in vacuum.", "method": {"slab": "The slab was cut from the crystal at rev-vdW-DF2's lattice (a = 3.149 Å), and is 6.7 Å thick, with its lowest 50% of atoms held.", "dft": "Plane-wave PAW DFT in our DFT code. Each adsorbed fragment and each step was calculated alone on a slab about 11 to 14 Å wide. Learned potentials proposed poses and paths, and rev-vdW-DF2 gave the structures and the adsorbates' harmonic vibrations. r²SCAN+rVV10, optB88-vdW and RPBE are single points on those. optB88-vdW is close kin to rev-vdW-DF2, so their agreement shows little. RPBE has no dispersion, and can leave a molecule unbound on those structures, which acts as a false barrier to its landing, so its kinetics means little for bulky precursors.", "network": "The steps were listed by rule: the loss of each ligand, the scissions of small fragments, chosen transfers of H and of ligands, and the ways to volatile products. A step outside that list may be faster. A metal complex or silane that any of our cycles doses is taken only in the pose in which it lands, even where a step makes it on the face. Some have a form that is lower by 0.2 to about 2 eV, so such a step can be far too slow. A larger ligand breaks down only by the one or two routes that a rough search with the learned potential PET-MAD found easiest, and takes H in one order. That choice matters: for one Ru precursor, adding other cycles' carbon fragments cut the growth 7 to 600 times, and the precursor's own deposition thousands of times.", "rates": "Harmonic transition-state theory, on the adsorbates' own modes less a saddle's lowest, with those under 50 cm⁻¹ raised to that, and ideal gases with their full entropy. There's no tunnelling, and equivalent paths count once. Diffusion and a molecule's landing in its adsorbed state are assumed to have no barrier. An atom joins or leaves a solid, with no barrier, as a bare adatom. On a flat face a lone one usually lies well above the solid, so the last ligand may leave more easily at a real step or island. A metal atom can also do so with one of the face's O, as at a kink, and in a further run with one halogen. Either can give etching, which may or may not be real. Where DFT's layers of a compound film's own elements, or of Al or Zn, gather into islands, atoms also pass straight between those and the solids, which can speed etching as well as growth, though a step's values are a lone adatom's. Other atoms first have to leave theirs.", "simulation": "Our own mean-field rate equations, with 15 sites a nm² and nothing fitted to measurements, ran from the clean face for up to 100 cycles. Residues can go on building up for thousands, so even a growth that isn't marked as still changing may later fall, or stop. By-products never return, one with a metal, Si or B but no C or H leaves no faster than its vapour pressure in that functional allows (where it isn't also a reactant, and the calculated solids and 100 Pa of O2 can make it up; RPBE's is often many powers of ten above the others', and can give false etching), and the face keeps its structure. In a cycle, residues stay on top and block the face, and a solid that their chemical potentials favour is only noted. The precursor was also run by itself, on the steps that all its cycles on this face share, and once more with its metal's carbides, nitrides, oxides and phosphides free to grow and one atomic layer of the film within reach. Any carbon of its own can also become graphite, with no barrier, in a third such run, and in no other. In those three its own O, and its N except on a nitride, are crowded as its other fragments are. No other solid has a surface of its own, so the model can miss the growth of an oxide that ends a real window. The cycles ended sooner only where they repeated exactly, or were very slow to integrate. Any others are marked as still changing if their deposit varied by over 5% plus 0.005 atoms a nm² in the last 30, unless they swing. A swing's mean can depend on the time steps. Bare foreign adatoms that are under 1e-20 a site name no solid, unless the face also holds islands of them, or bare carbon chains.", "crowding": "A fragment's binding weakens as in DFT's layers of it, or of one with the same two or more atoms other than H, and steeply beyond the densest, which a small cell can make too sharp for a large ligand. Any other, and NH3, is raised by the layer's spreading pressure times its van der Waals footprint, and if it's volatile by at most its binding. Any attraction in DFT's layers is left out, unless single atoms gather into islands. A gas with a calculated vapour pressure counts as volatile above 1e-4 Pa, a sharp switch that can itself start or stop the growth. Only this cycle's own layers lend their curves, so another cycle on this face may crowd the same fragment differently. A molecule that may lie on top of the layer takes almost no room, so one that evaporates slowly can pile up past a layer. A metal complex's saddle is raised as its reactants are, and any other by the mean of its two sides. There are no hydrogen bonds between unlike species, so NH3 and H2O are hindered too much. In 5678 of our rev-vdW-DF2 calculations of a fragment or a saddle in a layer of another, made after this rule was chosen, the mean rise was 0.52 eV, and 0.80 eV by this rule, whose mean error was 0.50 eV (77% of the rises' mean size). 40% of those layers were of O, CO, Cl or F, and 75% on pure metals. A full layer can jam, since a step's products need their whole size in it, which can give a false lack of growth. Growth can be very sensitive to those sizes: making one residue 7% smaller cut one cycle's a hundredfold, and giving fragments that differ only in H their own sizes, in place of one, moved some onsets by over 200 K, in several functionals alike. The model also assumes that H crowds only H, that bare metal atoms crowd only each other, that a co-reactant's own O, N, halogen, Si, B, Al or Zn species crowd only each other (but for O beside a halide or oxide precursor), and that all the rest crowd each other. In DFT's layers those groups do crowd each other. The assumption stands in for a real layer's defects and for reactions on top of it, so the groups' amounts can add up to more than a real face holds. One further run has a single group. Where a layer was calculated in two cells, and its lone fragment binds more strongly in the wider one than in the narrower, that gain counts as part of the crowding here, also for the fragments that take its curve, and so isn't in the printed steps."}, "checks_against_measurements": ["This model missed our pass mark against published processes (70% of each outcome right, and temperatures within 50 K, better than guessing their median and 75% in order). So did an earlier version, whose cases guided its changes. It ran at its own doses, on flat faces, and is fitted to no case, but wasn't built blind to any. Growth counted, self-limited or not, at any temperature that the paper tried, unless one foreign solid stayed favoured. The figures are rev-vdW-DF2's. Its new cases are too few for a pass. Of 6 processes that grew the metal, it grew it in 3, but all of those are just old cases with one more dose. In 6 that grew an oxide or a nitride, it grew no metal, but nothing else either. For 7 precursors, its temperatures of decomposition were a mean 219 K from the published ones (42% of the absolute temperature; +162 K with its sign), or 120 K (23%; +40 K) if their carbon can become graphite, against 85 K for guessing their median. Many of the published ones are only upper bounds, and one is disputed. On the old cases, which are no test of the changes, it grew the metal in 19 of the 24 that did (RPBE in 4, and rev-vdW-DF2 in 2 if every adsorbate crowds every other), and wrongly in 3 of the 11 that didn't. It was off by 78 K (16%; +58 K) in 18 lowest reported temperatures of growth, against 47 K for guessing, and by 267 K (50%; +255 K) in 8 of decomposition, or 126 K (24%; +37 K) with graphite, against 86 K. Temperatures outside 50 to 650 °C count as those ends, and without graphite 9 of the 15 precursors didn't decompose below 650 °C. Most of the processes that grew the metal burn the ligands of Ru, Rh or Ir, and none confirms the model's growth from a chloride, or of a silicide or an aluminide.", "Against the tabulated enthalpies of 26 whole reactions of 12 precursors (halides, carbonyls and RuO₄), for each molecule of precursor, the mean absolute error was 1.57 eV (47% of the mean size) in rev-vdW-DF2, 1.59 (47%) in r²SCAN+rVV10, 1.94 (57%) in optB88-vdW and 1.76 (52%) in RPBE. Every one was too far uphill in every method, so the methods' spread doesn't show this error. VASP repeated three of them in all but RPBE, and was a further 0.05 to 0.36 eV uphill (2% to 13% of the error). In rev-vdW-DF2, 93 differences between them of over 0.3 eV (5.1 on average) were 15% off, and 95% had the right sign. So rev-vdW-DF2 missed our pass mark (0.5 eV and 15%). For 3 that burn two precursors' ligands, the mean absolute error was 5.53 eV (8.9% of the mean size) in rev-vdW-DF2, 4.46 (7.1%) in r²SCAN+rVV10, 5.67 (9.1%) in optB88-vdW and 4.88 (7.8%) in RPBE. So rev-vdW-DF2 missed our pass mark (the same).", "Against 15 barriers of small molecules on Ru, Rh, Ir and NiAl, derived from measurements (three are those of functionals that match molecular beams, one of them RPBE), the mean absolute error was 0.41 eV (46% of the mean size) in rev-vdW-DF2, 0.50 (55%) in r²SCAN+rVV10, 0.35 (39%) in optB88-vdW and 0.16 (18%) in RPBE. On average rev-vdW-DF2 put the 7 from the gas 0.56 eV (77%) too low, the 5 splittings on the surface 0.29 eV (31%) too low and the 3 recombinations 0.28 eV (22%) too high. In rev-vdW-DF2, 29 differences between them of over 0.2 eV (0.87 on average) were 58% off, and 86% had the right sign. So rev-vdW-DF2 missed our pass mark (0.2 eV and 25%, with differences under 50% off and 85% right in sign). RPBE met it. Trends between faces are barely tested. No measured case had a halogen, a precursor or a large ligand, or was on Mo or a silicide.", "Against 9 binding energies of H, O and small molecules on Ru, Rh and Ir, derived from measurements, the mean absolute error was 0.33 eV (29% of the mean size) in rev-vdW-DF2, 0.49 (43%) in r²SCAN+rVV10, 0.33 (29%) in optB88-vdW and 0.29 (25%) in RPBE. In rev-vdW-DF2, all of them were too strong. RPBE's error is mostly that of NH₃ and two alkanes, which it binds too weakly or not at all. In rev-vdW-DF2, 7 differences between them of over 0.2 eV (0.61 on average) were 25% off, and 100% had the right sign. So rev-vdW-DF2 missed our pass mark (0.2 eV and 25%, with differences under 50% off and 85% right in sign). Trends between faces are barely tested. No measured case had a halogen, a precursor or a large ligand, or was on Mo or a compound."], "this_network": {"fragments": 87, "steps": {"with a saddle": 122, "with no saddle on their lowest proposed path": 2, "with an estimated top": 5, "dropped, since a fragment of theirs falls apart by itself": 1}, "layers": 11}, "how_steps_are_given": "Each functional's list is the reaction energy and the barrier (electronic, in eV), and log10 of the rate constant per second at 200, 300 and 400 °C. All are for the bare face, and count from reactants that lie apart, so crowding changes them. A rate is the constant times each reactant's coverage, and a landing's is for one site at its dose's pressure. The bonds and the prefactor are rev-vdW-DF2's, and the prefactor goes with the electronic barrier at 300 °C. The lists of fastest steps rank only scissions, chosen transfers and desorption, and not additions or most other reverse steps, which may be faster.", "cycle": {"simulation": "rev-vdW-DF2's at 400 °C", "outcome": "no growth of Mo, with solid C favoured", "route": "A closed route for one unit of film, which doesn't run at any useful rate. It's pieced together from the commonest steps in any of that simulation's cycles, with a preference for taking up a co-reactant and for ordinary by-products.", "net": {"reaction": "MoH2(EtCp)2(g) + 4 CH3CH(CH3)OH(g) → Mo(s) + 4 CH3C(CH3)O(g) + 7 C2H4(g)", "electronic energy, and free energy at 200, 300 and 400 °C with each gas at 1 bar, in eV": {"rev-vdW-DF2": [5.45, -0.29, -1.36, -2.43], "r²SCAN+rVV10": [6.05, 0.31, -0.77, -1.83], "optB88-vdW": [5.03, -0.7, -1.78, -2.85], "RPBE": [3.2, -2.53, -3.61, -4.68]}, "agreement": "The functionals agree on the sign at 300 °C, where they differ by up to 2.84 eV, or 151% of its mean size.", "by_other_methods": {"about": "Enthalpy at 298 K, partly from measurement. The gases and the solid's free atoms are in each method, in Gaussians, with rev-vdW-DF2's vibrations. The atoms condense by their elements' measured enthalpies of sublimation (CRC Handbook, 2000), and a compound forms from its elements in rev-vdW-DF2. It has no spin–orbit coupling, whose lowering of a heavy atom would put deposition further downhill. No rate or simulation uses it. Against the tabulated enthalpies of 12 reductions of gaseous halides and oxides by H₂, the mean absolute error was 0.46 eV (20% of the mean size) in ωB97M-V, 0.55 (23%) in ωB97M(2) and 0.35 (15%) in CCSD(T). So ωB97M-V missed our pass mark (0.5 eV and 15%). On the 26 reactions by which the slabs' methods were checked, the mean absolute error was 0.72 eV (21% of the mean size) in ωB97M-V, 0.85 (25%) in ωB97M(2) and 0.32 (9.4%) in CCSD(T). On the 3 that burn ligands, the mean absolute error was 1.68 eV (2.7% of the mean size) in ωB97M-V, 1.68 (2.7%) in ωB97M(2) and 0.32 (2.1%) in CCSD(T) (on the 1 that gave a value). No scored case had Rh or Ir.", "enthalpy_at_25_°C_eV": {"CCSD(T)": 4.59, "ωB97M-V": 4.32, "ωB97M(2)": 5.09}}}, "doses": [{"dose": "MoH2(EtCp)2", "sum": "MoH2(EtCp)2(g) + 8 H* → Mo(s) + 7 C2H4(g)", "steps": [{"step": "MoH2(EtCp)2(g) → MoH2(EtCp)2*", "rev-vdW-DF2": [-4.77, 0.0, 3.7, 3.6, 3.6], "r²SCAN+rVV10": [-5.22, 0.0, 3.7, 3.6, 3.6], "optB88-vdW": [-4.59, 0.0, 3.7, 3.6, 3.6], "RPBE": [-2.17, 0.0, 3.7, 3.6, 3.6]}, {"step": "MoH2(EtCp)2* → MoH(EtCp)2* + H*, with no saddle by assumption", "note": "Many starts of MoH2(EtCp)2* fell apart as they relaxed on the learned potential PET-MAD, so the simulation lets it split and rejoin with no saddle, beside any path that has one. DFT didn't test that.", "reaction_energy_eV": {"rev-vdW-DF2": -0.23, "r²SCAN+rVV10": -0.28, "optB88-vdW": -0.23, "RPBE": 0.01}}, {"step": "MoH(EtCp)2* → Mo(EtCp)2* + H*", "rev-vdW-DF2": [-0.23, 0.12, 12.3, 12.5, 12.7], "r²SCAN+rVV10": [-0.26, 0.16, 11.9, 12.2, 12.3], "optB88-vdW": [-0.21, 0.11, 12.5, 12.6, 12.7], "RPBE": [-0.17, 0.04, 13.0, 13.1, 13.1], "bonds_at_the_saddle": "Mo–H 2.50 Å", "log10_prefactor": 13.6}, {"step": "Mo(EtCp)2* → Mo(cyclo[C(CHCH3)CHCHCHCH])(EtCp)* + H*", "rev-vdW-DF2": [-0.56, 0.54, 8.2, 9.1, 9.7], "r²SCAN+rVV10": [-0.62, 0.57, 8.0, 8.8, 9.5], "optB88-vdW": [-0.51, 0.59, 7.7, 8.6, 9.3], "RPBE": [-0.56, 0.56, 8.0, 8.9, 9.5], "bonds_at_the_saddle": "C–H 1.57 Å", "log10_prefactor": 13.8}, {"step": "Mo(cyclo[C(CHCH3)CHCHCHCH])(EtCp)* → Mo(EtCp)* + cyclo[C(CHCH3)CHCHCHCH]*", "rev-vdW-DF2": [-0.08, 0.56, 7.5, 8.5, 9.3], "r²SCAN+rVV10": [-0.16, 0.6, 7.1, 8.2, 9.0], "optB88-vdW": [0.02, 0.51, 8.0, 9.0, 9.6], "RPBE": [0.46, 0.49, 8.3, 9.2, 9.8], "bonds_at_the_saddle": "Mo–C 3.19 Å", "log10_prefactor": 13.5}, {"step": "Mo(EtCp)* → Mo(cyclo[C(CHCH3)CHCHCHCH])* + H*", "rev-vdW-DF2": [-0.63, 0.27, 11.0, 11.3, 11.5], "r²SCAN+rVV10": [-0.76, 0.28, 10.9, 11.2, 11.5], "optB88-vdW": [-0.54, 0.33, 10.3, 10.7, 11.1], "RPBE": [-0.39, 0.36, 10.0, 10.5, 10.8], "bonds_at_the_saddle": "C–H 1.48 Å", "log10_prefactor": 13.7}, {"step": "Mo(cyclo[C(CHCH3)CHCHCHCH])* → Mo* + cyclo[C(CHCH3)CHCHCHCH]*", "rev-vdW-DF2": [-0.04, 0.18, 11.1, 11.5, 11.7], "r²SCAN+rVV10": [-0.01, 0.22, 10.6, 11.0, 11.4], "optB88-vdW": [-0.12, 0.12, 11.7, 12.0, 12.2], "RPBE": [-0.2, 0.11, 11.9, 12.1, 12.2], "bonds_at_the_saddle": "Mo–C 3.06 Å", "log10_prefactor": 13.0}, {"step": "cyclo[C(CHCH3)CHCHCHCH]* → cyclo[C(CHCH2)CHCHCHCH]* + H*", "times": "2", "rev-vdW-DF2": [-0.79, 0.33, 10.6, 11.0, 11.3], "r²SCAN+rVV10": [-0.88, 0.3, 10.9, 11.2, 11.5], "optB88-vdW": [-0.74, 0.41, 9.8, 10.3, 10.7], "RPBE": [-0.67, 0.39, 10.0, 10.5, 10.9], "bonds_at_the_saddle": "C–H 1.51 Å", "log10_prefactor": 13.9}, {"step": "cyclo[C(CHCH2)CHCHCHCH]* → cyclo[C(CHCH)CHCHCHCH]* + H*", "times": "2", "rev-vdW-DF2": [-0.38, 0.72, 6.7, 7.8, 8.6], "r²SCAN+rVV10": [-0.45, 0.72, 6.7, 7.8, 8.6], "optB88-vdW": [-0.33, 0.79, 5.9, 7.1, 8.0], "RPBE": [-0.32, 0.76, 6.2, 7.4, 8.2], "bonds_at_the_saddle": "C–H 1.45 Å", "log10_prefactor": 14.1}, {"step": "cyclo[C(CHCH)CHCHCHCH]* → cyclo[C(CHC)CHCHCHCH]* + H*", "times": "2", "rev-vdW-DF2": [-0.25, 0.64, 7.3, 8.4, 9.1], "r²SCAN+rVV10": [-0.31, 0.71, 6.6, 7.8, 8.6], "optB88-vdW": [-0.25, 0.63, 7.5, 8.5, 9.2], "RPBE": [-0.24, 0.62, 7.5, 8.6, 9.3], "bonds_at_the_saddle": "C–H 1.72 Å", "log10_prefactor": 14.0}, {"step": "cyclo[C(CHC)CHCHCHCH]* → cyclo[C(CC)CHCHCHCH]* + H*", "times": "2", "rev-vdW-DF2": [-0.19, 0.79, 6.1, 7.4, 8.3], "r²SCAN+rVV10": [-0.27, 0.79, 6.1, 7.3, 8.2], "optB88-vdW": [-0.15, 0.85, 5.4, 6.8, 7.8], "RPBE": [-0.15, 0.84, 5.6, 6.9, 7.9], "bonds_at_the_saddle": "C–H 1.52 Å", "log10_prefactor": 14.3}, {"step": "cyclo[C(CC)CHCHCHCH]* → CHCHCHCHCCC*", "times": "2", "rev-vdW-DF2": [-0.13, 0.93, 4.0, 5.6, 6.8], "r²SCAN+rVV10": [-0.21, 0.94, 3.9, 5.6, 6.7], "optB88-vdW": [-0.09, 0.98, 3.5, 5.3, 6.5], "RPBE": [-0.11, 0.97, 3.6, 5.3, 6.5], "bonds_at_the_saddle": "C–C 2.00 Å", "log10_prefactor": 13.8}, {"step": "CHCHCHCHCCC* → CCHCHCHCCC* + H*", "times": "2", "rev-vdW-DF2": [-0.43, 0.42, 9.8, 10.4, 10.9], "r²SCAN+rVV10": [-0.51, 0.44, 9.7, 10.3, 10.8], "optB88-vdW": [-0.43, 0.45, 9.5, 10.2, 10.7], "RPBE": [-0.44, 0.44, 9.6, 10.3, 10.8], "bonds_at_the_saddle": "C–H 1.55 Å", "log10_prefactor": 14.1}, {"step": "CCHCHCHCCC* → CCCHCHCCC* + H*", "times": "2", "rev-vdW-DF2": [-0.52, 0.51, 8.5, 9.3, 9.8], "r²SCAN+rVV10": [-0.63, 0.48, 8.8, 9.5, 10.0], "optB88-vdW": [-0.48, 0.57, 7.9, 8.8, 9.4], "RPBE": [-0.45, 0.61, 7.4, 8.4, 9.1], "bonds_at_the_saddle": "C–H 1.51 Å", "log10_prefactor": 13.8}, {"step": "CCCHCHCCC* → CCHCHCC* + C2*", "times": "2", "rev-vdW-DF2": [-0.55, 1.05, 2.3, 4.2, 5.5], "r²SCAN+rVV10": [-0.58, 1.12, 1.5, 3.5, 5.0], "optB88-vdW": [-0.6, 1.03, 2.5, 4.3, 5.7], "RPBE": [-0.58, 1.09, 1.8, 3.8, 5.2], "bonds_at_the_saddle": "C–C 2.22 Å", "log10_prefactor": 13.4}, {"step": "CCHCHCC* → CHCC* + CHC*", "times": "2", "rev-vdW-DF2": [-0.28, 1.07, 2.7, 4.6, 5.9], "r²SCAN+rVV10": [-0.41, 1.03, 3.1, 4.9, 6.1], "optB88-vdW": [-0.2, 1.16, 1.7, 3.7, 5.1], "RPBE": [-0.21, 1.17, 1.6, 3.6, 5.1], "bonds_at_the_saddle": "C–C 1.90 Å", "log10_prefactor": 13.9}, {"step": "CHCC* → C2* + CH*", "times": "2", "rev-vdW-DF2": [-0.85, 0.48, 8.3, 9.1, 9.8], "r²SCAN+rVV10": [-0.97, 0.49, 8.2, 9.1, 9.7], "optB88-vdW": [-0.89, 0.47, 8.4, 9.2, 9.8], "RPBE": [-0.89, 0.48, 8.3, 9.2, 9.8], "bonds_at_the_saddle": "C–C 1.95 Å", "log10_prefactor": 13.4}, {"step": "C2* + H* → CHC*", "times": "4", "rev-vdW-DF2": [0.15, 1.15, 1.3, 3.4, 4.9], "r²SCAN+rVV10": [0.21, 1.24, 0.4, 2.6, 4.2], "optB88-vdW": [0.14, 1.19, 0.9, 3.0, 4.6], "RPBE": [0.1, 1.15, 1.3, 3.4, 4.9], "bonds_at_the_saddle": "C–H 1.39 Å", "log10_prefactor": 13.5}, {"step": "CHC* + H* → C2H2*", "times": "6", "rev-vdW-DF2": [0.03, 1.1, 2.0, 4.1, 5.5], "r²SCAN+rVV10": [0.08, 1.2, 1.0, 3.2, 4.8], "optB88-vdW": [0.01, 1.11, 1.9, 4.0, 5.4], "RPBE": [-0.01, 1.1, 2.0, 4.1, 5.5], "bonds_at_the_saddle": "C–H 1.69 Å", "log10_prefactor": 13.8}, {"step": "2 CH* → C2H2*", "rev-vdW-DF2": [0.02, 1.09, 0.9, 3.0, 4.4], "r²SCAN+rVV10": [0.13, 1.2, -0.2, 2.1, 3.7], "optB88-vdW": [0.04, 1.1, 0.8, 2.9, 4.4], "RPBE": [0.05, 1.12, 0.7, 2.8, 4.3], "bonds_at_the_saddle": "C–C 2.02 Å", "log10_prefactor": 12.6}, {"step": "C2H2* + H* → CH2CH*", "times": "7", "rev-vdW-DF2": [1.13, 1.17, -0.2, 2.1, 3.7], "r²SCAN+rVV10": [1.24, 1.27, -1.2, 1.3, 3.0], "optB88-vdW": [1.1, 1.16, -0.1, 2.2, 3.8], "RPBE": [1.1, 1.15, 0.1, 2.3, 3.9], "bonds_at_the_saddle": "C–H 1.18 Å", "log10_prefactor": 12.4}, {"step": "CH2CH* + H* → C2H4*", "times": "7", "rev-vdW-DF2": [0.47, 0.91, 3.4, 5.1, 6.3], "r²SCAN+rVV10": [0.52, 0.99, 2.6, 4.4, 5.8], "optB88-vdW": [0.44, 0.92, 3.3, 5.1, 6.3], "RPBE": [0.41, 0.89, 3.6, 5.3, 6.5], "bonds_at_the_saddle": "C–H 1.61 Å", "log10_prefactor": 13.1}, {"step": "C2H4* → C2H4(g)", "times": "7", "rev-vdW-DF2": [1.79, 1.79, -2.3, 1.1, 3.4], "r²SCAN+rVV10": [2.04, 2.04, -4.9, -1.0, 1.6], "optB88-vdW": [1.66, 1.66, -0.9, 2.2, 4.4], "RPBE": [0.95, 0.95, 6.7, 8.5, 9.7], "log10_prefactor": 16.9}, {"step": "Mo* → Mo(s)", "reaction_energy_eV": {"rev-vdW-DF2": -1.12, "r²SCAN+rVV10": -1.18, "optB88-vdW": -1.03, "RPBE": -0.99}}]}, {"dose": "CH3CH(CH3)OH", "sum": "4 CH3CH(CH3)OH(g) → 4 CH3C(CH3)O(g) + 8 H*", "steps": [{"step": "CH3CH(CH3)OH(g) → CH3CH(CH3)OH*", "times": "4", "rev-vdW-DF2": [-1.03, 0.0, 5.0, 5.0, 4.9], "r²SCAN+rVV10": [-1.19, 0.0, 5.0, 5.0, 4.9], "optB88-vdW": [-1.08, 0.0, 5.0, 5.0, 4.9], "RPBE": [-0.13, 0.0, 2.0, 1.9, 1.9]}, {"step": "CH3CH(CH3)OH* → CH3CH(CH3)O* + H*", "times": "4", "rev-vdW-DF2": [-1.58, 0.28, 11.7, 12.0, 12.1], "r²SCAN+rVV10": [-1.7, 0.29, 11.6, 11.9, 12.1], "optB88-vdW": [-1.6, 0.3, 11.5, 11.8, 12.0], "RPBE": [-1.34, 0.37, 10.8, 11.2, 11.5], "bonds_at_the_saddle": "O–H 1.18 Å", "log10_prefactor": 14.4}, {"step": "CH3CH(CH3)O* → CH3C(CH3)O* + H*", "times": "4", "rev-vdW-DF2": [0.02, 0.81, 5.9, 7.1, 8.0], "r²SCAN+rVV10": [-0.02, 0.83, 5.6, 6.9, 7.8], "optB88-vdW": [0.09, 0.9, 4.9, 6.2, 7.3], "RPBE": [0.21, 0.97, 4.2, 5.7, 6.8], "bonds_at_the_saddle": "C–H 1.57 Å", "log10_prefactor": 14.2}, {"step": "CH3C(CH3)O* → CH3C(CH3)O(g)", "times": "4", "rev-vdW-DF2": [1.91, 1.91, -1.8, 1.7, 4.1], "r²SCAN+rVV10": [2.15, 2.15, -4.3, -0.3, 2.4], "optB88-vdW": [1.95, 1.95, -2.1, 1.4, 3.9], "RPBE": [0.7, 0.7, 11.2, 12.4, 13.1], "log10_prefactor": 18.6}]}]}, "competing_reactions": {"fastest_steps_of_each_reactant_and_ligand": {"MoH2(EtCp)2*": [{"step": "MoH2(EtCp)2* → MoH(EtCp)2* + H*, with no saddle by assumption", "values": "as above"}, {"step": "MoH2(EtCp)2* → MoH(EtCp)2* + H*", "rev-vdW-DF2": [-0.23, 0.16, 12.0, 12.3, 12.4], "r²SCAN+rVV10": [-0.28, 0.18, 11.8, 12.1, 12.3], "optB88-vdW": [-0.23, 0.16, 12.0, 12.2, 12.4], "RPBE": [0.01, 0.21, 11.4, 11.8, 12.0], "bonds_at_the_saddle": "Mo–H 2.29 Å", "log10_prefactor": 13.6}, {"step": "MoH2(EtCp)2* → MoH2(cyclo[C(CHCH3)CHCHCHCH])(EtCp)* + H*", "rev-vdW-DF2": [-0.75, 0.3, 10.7, 11.0, 11.3], "r²SCAN+rVV10": [-0.9, 0.3, 10.7, 11.1, 11.3], "optB88-vdW": [-0.67, 0.35, 10.2, 10.6, 11.0], "RPBE": [-0.26, 0.48, 8.8, 9.5, 10.0], "bonds_at_the_saddle": "C–H 1.46 Å", "log10_prefactor": 13.7}, {"step": "MoH2(EtCp)2* → MoH2(EtCp)2(g)", "rev-vdW-DF2": [4.77, 4.77, -33.8, -24.7, -18.4], "r²SCAN+rVV10": [5.22, 5.22, -38.6, -28.7, -21.8], "optB88-vdW": [4.59, 4.59, -31.9, -23.1, -17.0], "RPBE": [2.17, 2.17, -6.1, -1.9, 1.1], "log10_prefactor": 17.2}], "CH3CH(CH3)OH*": [{"step": "CH3CH(CH3)OH* → CH3CH(CH3)O* + H*", "values": "as above"}, {"step": "CH3CH(CH3)OH* → CH3CH(CH3)OH(g)", "rev-vdW-DF2": [1.03, 1.03, 6.5, 8.3, 9.5], "r²SCAN+rVV10": [1.19, 1.19, 4.8, 6.8, 8.2], "optB88-vdW": [1.08, 1.08, 5.9, 7.8, 9.1], "RPBE": [0.13, 0.13, 13.0, 13.1, 13.1], "log10_prefactor": 17.3}, {"step": "CH3CH(CH3)OH* → CH3CH(CH2)OH* + H*", "rev-vdW-DF2": [-0.52, 0.69, 6.6, 7.6, 8.3], "r²SCAN+rVV10": [-0.64, 0.69, 6.6, 7.6, 8.3], "optB88-vdW": [-0.44, 0.77, 5.8, 6.9, 7.7], "RPBE": [-0.16, 0.97, 3.6, 5.1, 6.2], "bonds_at_the_saddle": "C–H 1.54 Å", "log10_prefactor": 13.7}], "(EtCp)*": [{"step": "(EtCp)* → cyclo[C(CHCH3)CHCHCHCH]* + H*", "rev-vdW-DF2": [-0.65, 0.12, 12.7, 12.7, 12.7], "r²SCAN+rVV10": [-0.78, 0.1, 12.9, 12.9, 12.9], "optB88-vdW": [-0.57, 0.17, 12.2, 12.3, 12.4], "RPBE": [-0.25, 0.35, 10.3, 10.8, 11.1], "bonds_at_the_saddle": "C–H 1.47 Å", "log10_prefactor": 13.8}, {"step": "(EtCp)* → cyclo[C(CH2CH2)CHCHCHCH]* + H*", "rev-vdW-DF2": [-0.56, 0.66, 6.9, 7.8, 8.5], "r²SCAN+rVV10": [-0.67, 0.68, 6.7, 7.6, 8.3], "optB88-vdW": [-0.47, 0.73, 6.2, 7.2, 8.0], "RPBE": [-0.12, 0.99, 3.4, 4.9, 6.0], "bonds_at_the_saddle": "C–H 1.56 Å", "log10_prefactor": 13.6}]}, "the_precursor_alone": {"about": "One dose and purge of the precursor on the clean face at 400 °C, in rev-vdW-DF2's simulation.", "gases_given_off_less_taken_up_per_nm2": {"H2(g)": 13, "MoH2(EtCp)2(g)": -1.6}, "left_on_each_nm2": {"CCCHCHCCC*": 2.4, "C2*": 1.9, "C*": 0.47, "CCCHCHCC*": 0.097}, "one_of_its_routes": "MoH2(EtCp)2(g) → Mo(s) + 2 CCCHCHCCC* + 8 H2(g)", "steps": [{"step": "MoH2(EtCp)2(g) → MoH2(EtCp)2*", "values": "as above"}, {"step": "MoH2(EtCp)2* → MoH(EtCp)2* + H*, with no saddle by assumption", "values": "as above"}, {"step": "MoH(EtCp)2* → Mo(EtCp)2* + H*", "values": "as above"}, {"step": "Mo(EtCp)2* → Mo(cyclo[C(CHCH3)CHCHCHCH])(EtCp)* + H*", "values": "as above"}, {"step": "Mo(cyclo[C(CHCH3)CHCHCHCH])(EtCp)* → Mo(EtCp)* + cyclo[C(CHCH3)CHCHCHCH]*", "values": "as above"}, {"step": "Mo(EtCp)* → Mo(cyclo[C(CHCH3)CHCHCHCH])* + H*", "values": "as above"}, {"step": "Mo(cyclo[C(CHCH3)CHCHCHCH])* → Mo* + cyclo[C(CHCH3)CHCHCHCH]*", "values": "as above"}, {"step": "cyclo[C(CHCH3)CHCHCHCH]* → cyclo[C(CHCH2)CHCHCHCH]* + H*", "times": "2", "values": "as above"}, {"step": "cyclo[C(CHCH2)CHCHCHCH]* → cyclo[C(CHCH)CHCHCHCH]* + H*", "times": "2", "values": "as above"}, {"step": "cyclo[C(CHCH)CHCHCHCH]* → cyclo[C(CHC)CHCHCHCH]* + H*", "times": "2", "values": "as above"}, {"step": "cyclo[C(CHC)CHCHCHCH]* → cyclo[C(CC)CHCHCHCH]* + H*", "times": "2", "values": "as above"}, {"step": "cyclo[C(CC)CHCHCHCH]* → CHCHCHCHCCC*", "times": "2", "values": "as above"}, {"step": "CHCHCHCHCCC* → CCHCHCHCCC* + H*", "times": "2", "values": "as above"}, {"step": "CCHCHCHCCC* → CCCHCHCCC* + H*", "times": "2", "values": "as above"}, {"step": "2 H* → H2*, with no saddle by assumption", "times": "8", "note": "Many starts of H2* fell apart as they relaxed on the learned potential PET-MAD, so the simulation lets it split and rejoin with no saddle, beside any path that has one. DFT didn't test that.", "reaction_energy_eV": {"rev-vdW-DF2": 1.01, "r²SCAN+rVV10": 1.13, "optB88-vdW": 0.99, "RPBE": 0.95}}, {"step": "H2* → H2(g)", "times": "8", "rev-vdW-DF2": [0.4, 0.4, 10.5, 11.1, 11.6], "r²SCAN+rVV10": [0.49, 0.49, 9.5, 10.3, 10.9], "optB88-vdW": [0.35, 0.35, 11.0, 11.6, 11.9], "RPBE": [0.21, 0.21, 12.6, 12.8, 13.0], "log10_prefactor": 14.7}, {"step": "Mo* → Mo(s)", "values": "as above"}]}, "by_thermodynamics": {"about": "Each reactant's most favourable overall reaction by itself or with the film, whatever its rate, among the calculated solids and this network's gases, by rev-vdW-DF2's free energy at 300 °C.", "MoH2(EtCp)2": {"reaction": "27 Mo(s) + MoH2(EtCp)2(g) → 14 Mo2C(s) + 10 H2(g)", "electronic energy, and free energy at 200, 300 and 400 °C with each gas at 1 bar, in eV": {"rev-vdW-DF2": [-7.38, -14.75, -15.79, -16.87], "r²SCAN+rVV10": [-5.66, -13.03, -14.07, -15.15], "optB88-vdW": [-6.74, -14.11, -15.15, -16.23], "RPBE": [-3.72, -11.09, -12.13, -13.21]}, "agreement": "The functionals agree on the sign at 300 °C, where they differ by up to 3.66 eV, or 26% of its mean size."}, "CH3CH(CH3)OH": {"reaction": "13/2 Mo(s) + CH3CH(CH3)OH(g) → 3 Mo2C(s) + 1/2 MoO2(s) + 4 H2(g)", "electronic energy, and free energy at 200, 300 and 400 °C with each gas at 1 bar, in eV": {"rev-vdW-DF2": [-1.43, -3.79, -4.09, -4.41], "r²SCAN+rVV10": [-0.98, -3.34, -3.64, -3.96], "optB88-vdW": [-1.47, -3.83, -4.13, -4.45], "RPBE": [-0.16, -2.52, -2.82, -3.14]}, "agreement": "The functionals agree on the sign at 300 °C, where they differ by up to 1.31 eV, or 36% of its mean size."}}, "decomposition_in_the_gas": {"method": "Single points in Gaussian bases in our DFT code, on PBE0-D3(BJ) structures, for the single steps that a search with the learned potential OrbMol-v2 found likeliest. Saddles have transition-state theory's rates, and bonds that break without one a ceiling, from rejoining at every collision. The rates are for 10 Pa of the vapour in 100 Pa of N2, and are forward ones alone, so less is lost where the products rejoin. Surfaces, chains and routes of several steps aren't counted, and can be far faster. Against 5 measured rates of silanes' and aluminium alkyls' eliminations at high pressure, the rates were off by a mean factor of 18.1 in ωB97M-V, 19.8 in PBE0-D3(BJ) and 86.0 in r²SCAN-D4. As free-energy barriers, in ωB97M-V, 8 differences between them of over 0.2 eV (0.68 on average) were 29% off, and 100% had the right sign. So ωB97M-V missed our pass mark (tenfold, with differences under 50% off and 85% right in sign). No transition metal's rate was checked, nor the slowing at low pressure. These rates aren't in the simulation.", "MoH2(EtCp)2": {"fastest_at_400_°C": "MoH2(EtCp)2 → Mo(EtCp)2 + H2", "doubts": ["Some of these results are doubtful; see the notes after them."], "log10 of a ceiling on the calculated channels' forward rate per second at 200, 300 and 400 °C": {"ωB97M-V": [5.8, 6.7, 6.8], "PBE0-D3(BJ)": [5.5, 6.7, 6.8], "r²SCAN-D4": [5.2, 6.6, 6.8], "ωB97M(2)": [2.7, 5.3, 6.6]}, "notes_on_the_results": {"doubts": ["The fastest channel, MoH2(EtCp)2 → Mo(EtCp)2 + H2, needs a change of spin, so its real rate may be lower by many powers of ten."]}}, "CH3CH(CH3)OH": {"fastest_at_400_°C": "CH3CH(CH3)OH → CH3CHCH2 + H2O", "log10 of the calculated channels' forward rate per second at 200, 300 and 400 °C": {"ωB97M-V": [-16.1, -10.9, -7.3], "PBE0-D3(BJ)": [-15.7, -10.5, -6.9], "r²SCAN-D4": [-14.0, -9.2, -5.6], "ωB97M(2)": [-16.6, -11.3, -7.6], "CCSD(T)": [-16.9, -11.6, -7.8]}}}}, "simulated_growth": {"about": "Simulated every 25 °C. Growth is the metal's atoms a nm² in the last cycle, and counts from 0.15. It's unlimited, as in chemical vapour deposition, if it's over 30 or if a dose of the precursor by itself still deposits over a quarter as much after 200 to 1,900 s of it, on the shared steps, which lack any traps or routes that this cycle's add. That deposit may then still be changing, by tenfold or more. What one reactant deposits otherwise is named at about that share, and etching is a net loss of the metal. Such rates assume an endless supply of gas. Self-limited growth needn't be saturated, since the cycle may clear the residues that stop a reactant by itself. A window is where growth is self-limited, the metal's share of the deposit is within 9 at.% of the film's, the precursor doesn't go on depositing with its residues, and no foreign solid is named. One is named only if it's favoured at the end of every dose (in unlimited growth, of the precursor's), among the elements and the incomplete set of compounds, nearly all binary, that were calculated. The face also has to hold over one atom a nm² of each of its foreign elements, even if only in whole ligands, so a solid may be favoured within a window too. Of several, the one that gains most for each of its atoms is named, though another may be more stable. All four functionals put every checked deposition from a halide, a carbonyl or RuO4 too far uphill, by about half of its enthalpy's mean size, so a lack of growth, or etching, may be false even where they agree.", "doubt": "As the precursor lands, a ligand already lets go of much of its hold on the metal, so its binding includes that, and its first barriers aren't those of the whole molecule. Whether a search finds such a form is partly chance, and can make similar precursors' binding differ by over 2 eV. The precursor's carbon has no sink in the model's main runs, so any that stays shuts the face, and limits the growth by assumption. A lack of deposition by the precursor alone, or a window's upper end, is therefore no sign that it's stable. In the other limit, if its carbon can also become graphite with no barrier, which may be too easy, the precursor alone first goes on depositing at 200 °C in rev-vdW-DF2. Only bare C atoms and chains become graphite, so any other fragments can jam the face, and delay that by over 100 K.", "rev-vdW-DF2": {"outcomes": {"50 to 125 °C": "no growth of Mo, with solid C favoured", "150 to 200 °C": "no growth of Mo, with solid MoC favoured", "225 to 650 °C": "no growth of Mo, with solid C favoured"}, "°C": [100, 150, 200, 250, 300, 350, 400], "Mo in a cycle": [0, 0, 0, 0, 0, 0, 0], "Mo from the precursor alone, with no sink for its carbon": [0, 0, 0, 0, 0, 0, 0], "Mo from the precursor alone, if its residues can form solids, and its carbon graphite, with no barrier": [0, 0, 0.97, 1.9, 5.7, 57, 470], "C left in broken ligands by its first dose": [24, 24, 25, 25, 25, 24, 22], "at_400_°C_where_the_cycles_give_no_growth": {"left_on_each_nm2": {"CCCHCHCCC*": 2.4, "C2*": 2.0, "C*": 0.47}}}, "r²SCAN+rVV10": {"outcomes": {"50 to 175 °C": "no growth of Mo, with solid C favoured", "200 °C": "no growth of Mo, with solid MoC favoured", "225 to 650 °C": "no growth of Mo, with solid C favoured"}, "°C": [100, 150, 200, 250, 300, 350, 400], "Mo in a cycle": [0, 0, 0, 0, 0, 0, 0], "Mo from the precursor alone, with no sink for its carbon": [0, 0, 0, 0, 0, 0, 0], "Mo from the precursor alone, if its residues can form solids, and its carbon graphite, with no barrier": [0, 0, 0, 1.8, 2.0, 6.0, 48], "C left in broken ligands by its first dose": [23, 24, 24, 25, 25, 24, 22], "at_400_°C_where_the_cycles_give_no_growth": {"left_on_each_nm2": {"CCCHCHCCC*": 2.7, "C2*": 1.7, "C*": 0.2}}}, "optB88-vdW": {"outcomes": {"50 °C": "no growth of Mo, with solid MoC favoured", "75 to 125 °C": "no growth of Mo, with solid C favoured", "150 to 225 °C": "no growth of Mo, with solid MoC favoured", "250 to 650 °C": "no growth of Mo, with solid C favoured"}, "°C": [100, 150, 200, 250, 300, 350, 400], "Mo in a cycle": [0, 0, 0, 0, 0, 0, 0], "Mo from the precursor alone, with no sink for its carbon": [0, 0, 0, 0, 0, 0, 0], "Mo from the precursor alone, if its residues can form solids, and its carbon graphite, with no barrier": [0, 0, 0.41, 1.8, 3.1, 25, 210], "C left in broken ligands by its first dose": [24, 24, 25, 25, 25, 24, 22], "at_400_°C_where_the_cycles_give_no_growth": {"left_on_each_nm2": {"CCCHCHCCC*": 2.5, "C2*": 1.9, "C*": 0.55}}}, "RPBE": {"outcomes": {"50 to 100 °C": "no growth of Mo, with solid Mo2C favoured", "125 °C": "unlimited growth, with solid Mo2C favoured", "150 to 225 °C": "no growth of Mo, with solid Mo2C favoured", "250 to 425 °C": "no growth of Mo, with solid C favoured; the precursor by itself deposits more if its residues can form Mo2C", "450 to 650 °C": "no growth of Mo, with solid Mo2C favoured; the precursor by itself deposits more if its residues can form Mo2C"}, "°C": [100, 150, 200, 250, 300, 350, 400], "Mo in a cycle": [0, 0.021, 0.01, 0, 0, 0, 0], "Mo from the precursor alone, with no sink for its carbon": [0.14, 0.048, 0.032, 0, 0, 0, 0], "the same if its residues can form solids": [0.14, 0.021, 0, 7.5, 8.7, 92, 820], "Mo from the precursor alone, if its residues can form solids, and its carbon graphite, with no barrier": [0.024, 46, 110, 440, 5300, 45000, 87000], "still_changing_in_the_last_cycle": "125 to 150 and 525 to 650 °C", "earlier_cycles_that_did_grow_where_the_last_doesn't,_if_ten_or_more": {"150 °C": 39}, "C left in broken ligands by its first dose": [15, 13, 13, 13, 14, 14, 12], "at_100_°C_where_the_cycles_give_no_growth": {"left_on_each_nm2": {"C2*": 1.8, "CCHCHCC*": 1.7, "CCCHCHCC*": 0.19, "Mo(cyclo[C(CHCH3)CHCHCHCH])(EtCp)*": 0.16}, "most_limiting_step": "Mo(cyclo[C(CHCH3)CHCHCHCH])(EtCp)* → Mo(EtCp)* + cyclo[C(CHCH3)CHCHCHCH]*, in the dose and purge of CH3CH(CH3)OH. Its barrier on the bare face is 0.49 eV. Made ten times faster both ways, it raises the growth a few cycles later from 0.00061 to 0.0058, the most of 24 tried that pile up no residue. Over the last 20 of 200 more cycles the mean growth is 0.2 with that haste, and 0.018 without."}}, "rev-vdW-DF2, if every adsorbate crowds every other": {"50 to 100 °C": "no growth of Mo, with solid MoC favoured", "125 °C": "no growth of Mo, with solid C favoured", "150 to 200 °C": "no growth of Mo, with solid MoC favoured", "225 to 650 °C": "no growth of Mo, with solid C favoured"}}, "one_simulated_cycle": {"about": "Cycle 100 of rev-vdW-DF2's simulation at 400 °C, on each nm². Only the largest amounts are given.", "doses": [{"dose": "MoH2(EtCp)2", "gases_given_off_less_taken_up": {}, "left_after_its_purge": {"CCCHCHCCC*": 2.4, "C2*": 2.0, "C*": 0.47}}, {"dose": "CH3CH(CH3)OH", "gases_given_off_less_taken_up": {}, "left_after_its_purge": {"CCCHCHCCC*": 2.4, "C2*": 2.0, "C*": 0.47}}]}, "simulated_window_up_to_400_°C": {"rev-vdW-DF2": "none", "r²SCAN+rVV10": "none", "optB88-vdW": "none", "RPBE": "none", "agreement": "No functional has one.", "rev-vdW-DF2, if every adsorbate crowds every other": "none"}}